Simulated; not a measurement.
{"formula": "GeTe2", "space_group": "I-42d", "property": "band gap", "method": {"name": "HSE06, without phonons or spin–orbit coupling, but for the values that name the coupling", "program": "dft"}, "notes": ["The change that spin–orbit coupling makes to the gap is from HSE06 made self-consistent with it.", "In our tests on 16 gaps under 4 eV, HSE06 with the coupling was 0.2 eV narrower than measured on average, and it can be 1 eV narrower in an ionic crystal.", "Coordinates of k are in the reciprocal axes of the conventional cell."], "structure": {"cell": {"a": 6.148, "c": 10.745}, "sites": [["Ge", "4a", 0, 0, 0], ["Te", "8d", 0.261, 0.25, 0.125]], "relaxed_in": "r²SCAN+rVV10", "starting_structure": "a calculated one from the Alexandria database"}, "values": {"band_gap_eV": 0.79, "gap_type": "indirect", "valence_top_at": "Γ", "conduction_bottom_at": "zone-boundary point k = (0, 0, 1)", "least_direct_gap_eV": 1.6, "least_direct_gap_at": "Γ", "band_gap_with_spin_orbit_eV": 0.58, "least_direct_gap_with_spin_orbit_eV": 1.26}, "measured": ["Measured on GeTe2 (phase not stated): optical gap 0.82 eV (film, annealed at 100 °C, partly crystallised, Tauc plot).", "Measured on GeTe2 (cubic): optical gap 0.7 eV (film, annealed at 200 °C, crystallised, some Te-Te bonds, Tauc plot).", "Measured on GeTe2 (phase not stated): optical gap 0.84 eV (film, annealed at 60 °C, partly crystallised, Tauc plot)."], "ground_state": {"method": "r²SCAN+rVV10", "program": "dft", "energy_above_hull_meV_per_atom": 25, "band_gap_eV": 0.4, "band_gap_with_spin_orbit_eV": 0.22, "magnetic_order": "none"}, "notes_on_the_results": {"on_the_method": {"known_error": "In our tests on 27 semiconductors to which it gave under 1 eV, HSE06 missed the measured gap by 0.2 eV on average."}}, "run_times": {"this_property": ["HSE06 single point with band energies, 2 runs (6 atoms): 17 s (16 k-points, bands at 2 k-points) and 69 s (75 k-points, bands at 3 k-points) on 16 vCPUs.", "HSE06+SOC single point with band energies (6 atoms, 16 k-points, bands at 2 k-points): 96 s on 16 vCPUs (Intel Xeon).", "Together these used 49 vCPU-minutes."]}}